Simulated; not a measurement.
{"material": "amorphous SiO₂/largely crystalline HfO₂ with an oxide layer of 75% Li and 25% Pb", "family": "dipole layers between amorphous silica and largely crystalline hafnia", "design": {"dopant": "Li", "codopant": "Pb", "share": 25}, "added_cations_1e14_per_cm2": {"Li": 5.44, "Pb": 1.81}, "method": "Learned potentials made this structure. NEP89 quenched the two films, and PET-MAD relaxed them, and then, with every mass set to 25 u, melted the middle of the stack at 5000 K, held it at 3200 K for 4.5 ps, cooled it to 1400 K in 9 ps and then to 100 K, and relaxed it. r²SCAN at 500 eV (PAW, Γ point, dipole correction) then relaxed it for up to 12 steps, towards 0.12 eV/Å. Atoms tagged 0 stayed where the potentials put them, and those tagged 2 moved as one body. The undoped stacks' and crystalline oxides' values were calculated beforehand in the DFT code, with the same PAW files. A threshold shift is the vacuum step of a blank, which is the same stack with a layer of HfO₂, less this stack's.", "check_against_measurements": "This method missed its check: for six elements, differences between mean shifts were 0.32 V off, where 0.25 was allowed and predicting no change gives 0.44. That supports a large change's direction, and not its size. The other quantities are unchecked. No measured shift was compared for Li. No measured shift was compared for Pb.", "limits": "There is no silicon channel, gate metal or fixed charge, and the layer was put at the interface by hand. The potentials have no explicit long-range electrostatics. PET-MAD's energies favour large dipoles more than r²SCAN's do, so it probably exaggerates differences between layers. The slab's free faces can set its gap. The melt's height is fixed by an assumed volume for each oxide, which the added thickness mostly repeats.", "note": "This is one small glass. Its step scatters from glass to glass by 0.6 to 1.2 V, depending on the layer, so only the mean of many is a prediction. A state's shares are as the DFT code divides it among the atoms, and another division would give other shares.", "zero_of_the_shifts": "The blank only adds HfO₂ to HfO₂, which should shift nothing, yet its vacuum step lies 0.26 ± 0.05 V from that of the stack with no layer, for an unknown cause. So the zero of these shifts is unsure by about that much, and those from the blank were mostly more negative than the measured ones.", "threshold_shift_of_all_cells_V": {"mean": -0.996, "standard_error": 0.079, "cells": 126, "mean_from_the_stack_with_no_layer": -0.726}, "r2SCAN": {"vacuum_step_hafnia_less_silica_eV": -0.841, "slab_gap_eV": 3.512, "highest_filled_state_shares": {"Si": 0.03, "O": 0.75, "Hf": 0.02, "Li": 0.01, "Pb": 0.2}, "lowest_empty_state_shares": {"Si": 0.0, "O": 0.41, "Hf": 0.58, "Li": 0.0, "Pb": 0.01}, "threshold_shift_V": -1.0, "largest_force_left_eV_per_angstrom": 0.104, "dopants": {"Li": {"effective_coordination_number": 3.34, "oxygen_bond_angstrom": 1.972, "share_of_its_oxygens_on_Si": 0.53, "share_of_its_oxygens_on_Hf": 0.74}, "Pb": {"effective_coordination_number": 4.2, "oxygen_bond_angstrom": 2.402, "share_of_its_oxygens_on_Si": 0.89, "share_of_its_oxygens_on_Hf": 0.44}}, "Si_O_Si_bridges": 38, "oxygens_on_one_Si": 20, "O_O_bonds": 0}, "structure_from_the_learned_potentials": {"cell_angstrom": [10.5, 10.5, 28.0], "elements": "Si O O O O Si Si O O O Si O Si O O Si Si O Si Si O O O O O O O Si O O Si O O O O O O O Si O Si Si O O Si O Si O O O O Si O O O O Si O O O Si O O Si O O Si O O Si Si Si O O O O Hf O O Hf Hf O O O O O Hf O O O O O Hf O O O Hf O O O O O O Hf O O Hf Hf Hf O O O O O Hf O O Hf Hf Hf O O Hf O O Hf O O O O Hf Hf O O Hf O Hf O Hf Hf O Hf Hf O O O Li O Pb Pb Li O Li Li O Li Li", "tags": "1111101001001000110101010100110100111100100110101001001000011110010110111121112112111211121211222122111121221212211111122222212121221122221222221111111111111", "positions_angstrom": [[4.822, 3.286, 14.347], [8.336, 8.175, 10.232], [2.157, 8.019, 11.83], [7.113, 10.364, 11.183], [9.366, 2.104, 14.658], [1.683, 9.349, 5.944], [9.136, 6.931, 9.589], [3.358, 4.165, 8.54], [4.925, 0.256, 5.701], [9.641, 6.063, 10.871], [9.61, 0.079, 6.128], [5.833, 0.377, 8.168], [2.298, 1.005, 10.729], [0.012, 7.313, 8.82], [5.95, 8.423, 5.372], [5.747, 9.278, 8.438], [8.879, 2.303, 9.916], [3.163, 0.47, 11.974], [7.364, 8.308, 6.216], [5.953, 9.407, 15.936], [2.105, 6.207, 7.787], [0.046, 4.256, 12.382], [8.967, 1.576, 5.95], [4.679, 3.177, 12.77], [4.511, 8.769, 7.493], [5.703, 8.721, 9.956], [7.072, 8.589, 7.799], [4.584, 9.181, 5.899], [9.019, 0.079, 12.92], [2.238, 7.724, 15.313], [1.116, 0.447, 8.249], [1.236, 2.092, 11.214], [8.209, 4.13, 6.64], [3.106, 8.949, 5.221], [2.276, 9.844, 16.866], [2.778, 5.652, 12.862], [9.448, 0.806, 10.294], [6.942, 8.065, 12.393], [8.014, 2.541, 6.872], [8.266, 6.064, 8.541], [1.285, 8.695, 16.226], [0.682, 6.831, 7.415], [0.907, 7.991, 6.337], [0.319, 6.428, 13.879], [6.999, 8.773, 10.953], [1.533, 2.036, 8.234], [8.437, 0.706, 11.587], [8.243, 2.182, 8.444], [1.416, 5.005, 10.065], [2.145, 10.183, 7.256], [6.48, 2.259, 6.464], [5.781, 7.724, 13.502], [10.131, 0.107, 7.686], [10.202, 5.732, 6.76], [8.568, 4.928, 14.065], [7.892, 6.78, 6.047], [8.597, 5.654, 6.991], [3.987, 2.076, 7.274], [8.492, 9.428, 5.808], [9.736, 3.646, 9.881], [0.045, 4.669, 10.817], [3.535, 6.324, 10.231], [7.967, 2.297, 11.352], [5.31, 1.259, 6.905], [0.48, 10.253, 5.25], [3.502, 1.828, 9.856], [3.064, 2.584, 8.472], [1.558, 10.427, 9.728], [4.518, 7.515, 12.493], [2.675, 5.5, 9.107], [3.209, 6.789, 11.8], [10.129, 4.957, 13.811], [3.832, 0.135, 19.086], [0.106, 9.216, 15.219], [1.936, 9.295, 20.966], [7.475, 9.882, 15.658], [7.256, 5.291, 15.653], [7.234, 7.957, 19.029], [8.934, 9.295, 20.964], [8.891, 7.084, 18.636], [5.609, 6.93, 18.521], [3.686, 8.969, 22.778], [3.634, 7.649, 18.638], [2.252, 5.549, 16.884], [8.806, 3.948, 16.589], [1.932, 1.322, 20.764], [9.175, 0.14, 14.969], [10.485, 5.544, 19.063], [3.542, 5.099, 19.105], [5.435, 4.043, 20.964], [7.405, 2.442, 18.611], [8.936, 4.047, 20.967], [3.853, 4.279, 17.282], [5.641, 8.16, 16.909], [3.685, 1.276, 22.718], [0.184, 6.528, 22.729], [3.687, 10.408, 21.248], [3.803, 4.432, 15.123], [7.186, 6.527, 22.724], [1.936, 4.047, 20.963], [8.34, 6.522, 16.877], [7.221, 10.49, 19.104], [4.614, 2.492, 17.626], [5.568, 1.086, 18.641], [0.188, 3.717, 22.777], [2.126, 2.822, 17.31], [5.435, 7.822, 22.354], [0.184, 10.41, 21.249], [0.076, 2.639, 16.257], [7.184, 3.717, 22.779], [0.093, 10.33, 19.208], [0.184, 8.97, 22.777], [8.933, 1.323, 20.767], [4.167, 1.896, 14.943], [2.176, 5.809, 14.799], [5.605, 5.371, 17.142], [1.427, 1.416, 15.321], [9.016, 0.878, 18.684], [8.658, 3.933, 18.515], [8.934, 7.823, 22.355], [8.936, 6.574, 20.77], [3.687, 6.527, 22.726], [5.435, 2.571, 22.354], [5.433, 1.322, 20.768], [0.185, 1.277, 22.72], [3.092, 1.235, 16.448], [7.183, 8.968, 22.778], [6.268, 6.54, 14.438], [5.433, 6.57, 20.77], [0.703, 7.884, 17.592], [8.935, 2.572, 22.353], [1.934, 7.824, 22.358], [9.623, 0.832, 16.809], [7.428, 5.426, 19.151], [0.186, 5.162, 21.255], [5.436, 9.293, 20.962], [3.686, 5.16, 21.253], [7.186, 1.276, 22.725], [1.983, 6.539, 18.603], [7.186, 5.159, 21.252], [1.934, 6.574, 20.773], [1.935, 2.572, 22.35], [7.186, 10.41, 21.251], [3.685, 3.718, 22.778], [5.362, 9.028, 14.419], [10.212, 2.64, 18.504], [3.981, 9.195, 17.69], [6.316, 3.59, 14.91], [0.1, 8.21, 12.516], [2.15, 2.568, 13.177], [7.932, 3.091, 13.835], [0.652, 4.282, 14.939], [1.541, 2.547, 19.208], [3.409, 9.31, 12.652], [5.122, 0.093, 16.737], [1.891, 9.909, 18.843], [4.742, 1.795, 11.546]]}, "structure_after_r2SCAN": {"cell_angstrom": [10.5, 10.5, 28.0], "elements": "Si O O O O Si Si O O O Si O Si O O Si Si O Si Si O O O O O O O Si O O Si O O O O O O O Si O Si Si O O Si O Si O O O O Si O O O O Si O O O Si O O Si O O Si O O Si Si Si O O O O Hf O O Hf Hf O O O O O Hf O O O O O Hf O O O Hf O O O O O O Hf O O Hf Hf Hf O O O O O Hf O O Hf Hf Hf O O Hf O O Hf O O O O Hf Hf O O Hf O Hf O Hf Hf O Hf Hf O O O Li O Pb Pb Li O Li Li O Li Li", "tags": "1111101001001000110101010100110100111100100110101001001000011110010110111121112112111211121211222122111121221212211111122222212121221122221222221111111111111", "positions_angstrom": [[4.896, 3.331, 14.236], [8.364, 8.207, 10.191], [2.211, 8.04, 11.747], [7.17, 10.392, 11.135], [9.458, 2.139, 14.544], [1.683, 9.349, 5.944], [9.136, 6.935, 9.581], [3.358, 4.165, 8.54], [4.925, 0.256, 5.701], [9.633, 6.068, 10.863], [9.61, 0.079, 6.128], [5.833, 0.377, 8.168], [2.295, 1.016, 10.718], [0.012, 7.313, 8.82], [5.95, 8.423, 5.372], [5.747, 9.278, 8.438], [8.921, 2.334, 9.887], [3.159, 0.494, 11.969], [7.364, 8.308, 6.216], [6.039, 9.46, 15.832], [2.105, 6.207, 7.787], [0.073, 4.264, 12.35], [8.967, 1.576, 5.95], [4.743, 3.236, 12.662], [4.511, 8.769, 7.493], [5.719, 8.742, 9.961], [7.072, 8.589, 7.799], [4.584, 9.181, 5.899], [9.12, 0.072, 12.832], [2.341, 7.768, 15.18], [1.116, 0.447, 8.249], [1.242, 2.117, 11.179], [8.209, 4.13, 6.64], [3.106, 8.949, 5.221], [2.376, 9.885, 16.744], [2.824, 5.662, 12.778], [9.507, 0.835, 10.23], [6.996, 8.086, 12.356], [8.014, 2.541, 6.872], [8.266, 6.064, 8.541], [1.393, 8.739, 16.101], [0.682, 6.831, 7.415], [0.907, 7.991, 6.337], [0.379, 6.465, 13.811], [7.037, 8.802, 10.925], [1.533, 2.036, 8.234], [8.507, 0.716, 11.526], [8.243, 2.182, 8.444], [1.426, 5.041, 10.07], [2.145, 10.183, 7.256], [6.48, 2.259, 6.464], [5.82, 7.754, 13.444], [10.131, 0.107, 7.686], [10.202, 5.732, 6.76], [8.616, 4.981, 13.989], [7.892, 6.78, 6.047], [8.597, 5.654, 6.991], [3.987, 2.076, 7.274], [8.492, 9.428, 5.808], [9.766, 3.68, 9.823], [0.051, 4.689, 10.796], [3.58, 6.332, 10.179], [8.04, 2.313, 11.33], [5.31, 1.259, 6.905], [0.48, 10.253, 5.25], [3.509, 1.82, 9.842], [3.064, 2.584, 8.472], [1.564, 10.426, 9.724], [4.561, 7.536, 12.437], [2.675, 5.5, 9.107], [3.257, 6.81, 11.737], [10.177, 5.001, 13.762], [3.914, 0.188, 18.966], [0.214, 9.266, 15.098], [2.026, 9.351, 20.847], [7.559, 9.926, 15.531], [7.31, 5.328, 15.568], [7.362, 8.005, 18.92], [9.025, 9.351, 20.845], [9.01, 7.133, 18.509], [5.731, 6.982, 18.416], [3.777, 9.024, 22.659], [3.74, 7.684, 18.528], [2.349, 5.599, 16.773], [8.859, 3.97, 16.489], [2.022, 1.378, 20.645], [9.271, 0.185, 14.872], [10.592, 5.615, 18.953], [3.621, 5.133, 18.993], [5.526, 4.099, 20.845], [7.476, 2.495, 18.513], [9.026, 4.102, 20.849], [3.944, 4.329, 17.174], [5.755, 8.212, 16.811], [3.775, 1.332, 22.6], [0.275, 6.584, 22.61], [3.777, 10.463, 21.129], [3.888, 4.474, 15.02], [7.276, 6.582, 22.605], [2.027, 4.102, 20.844], [8.421, 6.557, 16.765], [7.304, 10.543, 18.981], [4.682, 2.534, 17.506], [5.654, 1.143, 18.526], [0.278, 3.773, 22.658], [2.196, 2.865, 17.192], [5.525, 7.878, 22.235], [0.275, 10.465, 21.13], [0.16, 2.679, 16.171], [7.274, 3.773, 22.66], [0.17, 10.368, 19.086], [0.275, 9.026, 22.658], [9.023, 1.379, 20.648], [4.236, 1.937, 14.822], [2.245, 5.847, 14.712], [5.692, 5.413, 17.047], [1.502, 1.458, 15.208], [9.099, 0.926, 18.576], [8.73, 3.977, 18.412], [9.025, 7.879, 22.236], [9.027, 6.63, 20.651], [3.777, 6.582, 22.607], [5.525, 2.627, 22.235], [5.523, 1.378, 20.649], [0.275, 1.332, 22.602], [3.18, 1.281, 16.336], [7.274, 9.024, 22.66], [6.294, 6.562, 14.371], [5.523, 6.626, 20.652], [0.812, 7.921, 17.454], [9.026, 2.627, 22.234], [2.025, 7.88, 22.239], [9.701, 0.88, 16.706], [7.51, 5.478, 19.035], [0.276, 5.217, 21.136], [5.527, 9.349, 20.843], [3.777, 5.216, 21.134], [7.276, 1.331, 22.606], [2.082, 6.586, 18.49], [7.276, 5.214, 21.133], [2.024, 6.63, 20.654], [2.026, 2.627, 22.231], [7.277, 10.465, 21.132], [3.776, 3.773, 22.659], [5.413, 9.072, 14.336], [10.29, 2.697, 18.406], [4.069, 9.234, 17.585], [6.389, 3.615, 14.811], [0.152, 8.248, 12.45], [2.202, 2.648, 13.121], [8.003, 3.13, 13.758], [0.701, 4.33, 14.885], [1.632, 2.615, 19.094], [3.456, 9.317, 12.575], [5.209, 0.147, 16.621], [1.984, 9.978, 18.734], [4.733, 1.833, 11.481]]}, "run_times": ["melt and quench of 2 cells with the learned potential PET-MAD, 64 runs (157 atoms): 3,296 to 5,521 s each on 4 vCPUs (AMD EPYC, Intel Xeon).", "r²SCAN relaxation, 126 runs (157 atoms): 100 to 691 s each on 16 vCPUs (AMD EPYC, Intel Xeon).", "HSE06 single point, 4 runs (157 atoms): 333 to 671 s each on 16 vCPUs (AMD EPYC, Intel Xeon)."]}